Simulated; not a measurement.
{"material": "amorphous Ba₀.₇Sr₀.₃O₁ on GaN", "family": "amorphous insulators on GaN and silicon carbide", "design": {"channel": "GaN", "host": "Ba", "guest": "Sr", "share": 0.3, "nitrogen": 0}, "what": "one periodic stack of amorphous Ba₀.₇Sr₀.₃O₁ and GaN(0001), with two interfaces", "formula": "Ba35Ga120Sr15H18N120O59", "method": "Quenched from the melt with the learned potential PET-MAD, and partly relaxed in r²SCAN with the channel's inner planes held. The barriers use this stack's line-up, HSE06 edges for the channel, and dielectric-dependent PBE0 edges for the vibrating glass. The channel is two mirrored halves, whose backs are capped with hydrogen and face each other across a gap.", "check_against_measurements": {"summary": "Barriers for holes were compared with 18 photoemission values from three groups, mostly of simple oxides on GaN. A change of insulator within one group's values was 0.63 eV off, against 1.03 eV for predicting no change, but among the metal oxides alone it was hardly better than predicting no change. Barriers for electrons failed the same check (1.6 eV off, no better than no change), and oxynitrides, the interface's own dipole and the other properties are unchecked.", "properties": {"barrier for holes": {"bar": "missed, with an error in a change of 0.63 eV, where 0.5 was allowed and predicting no change gives 1.03", "least_change_taken_as_resolved": "0.65 eV"}}, "failed": {"barrier for electrons": "an error in a change of 1.63 eV, against a bar of 0.50 and 1.60 for predicting no change"}}, "known_limit": "Against 12 measured cases on GaN and SiC, ten of this method's conduction edges were within about 0.8 eV, as often high as low. MgO's was about 3 eV too low, and that of an oxide of Al and Ti 1.5 eV too high. So a change in the barrier for electrons between insulators was no better than predicting none.", "caveats": ["By our own rule, a cell is partly crystallised if its cations' strongest Bragg peak is over half a perfect crystal's. Glassy ones have 0.15 to 0.4 of it, and some lie between.", "The hybrid's gaps of these glasses can miss those of real films by about 2 eV either way. Silica's is 9.9 eV against a measured 8.9 (Afanas'ev and Stesmans, 2000), and MgO's barriers on GaN are 2.3 eV for holes and 0.1 for electrons, against a measured 1.2 and 2.8 (Supardan and colleagues, 2019)."], "quench_ps": 13.8, "partly_crystallised": false, "strongest_bragg_peak_of_the_cations": 0.292, "barriers_ev": {"electrons": 0.867, "holes": -0.393}, "r2scan_gap_at_one_k_point_ev": 1.349, "largest_force_left_ev_angstrom": 0.061, "structure_from_learned_potential": {"lattice_angstrom": [[9.567, 5.524, 0.0], [-9.567, 5.524, 0.0], [0.0, 0.0, 54.056]], "sites_fractional": [["Ga", 0.0008, 0.4999, 0.5093], ["Ga", 0.16, 0.8233, 0.5223], ["Ga", 0.0103, 0.0027, 0.5216], ["Ga", 0.1642, 0.3393, 0.5199], ["Ga", 0.3432, 0.668, 0.5215], ["Ga", 0.332, 0.1651, 0.509], ["Ga", 0.4939, 0.4907, 0.5211], ["Ga", 0.6662, 0.8332, 0.5105], ["Ga", 0.497, 0.002, 0.5217], ["Ga", 0.671, 0.3322, 0.5209], ["Ga", 0.8313, 0.6696, 0.5227], ["Ga", 0.8283, 0.1589, 0.5209], ["N", 0.1739, 0.6661, 0.5073], ["N", 0.3253, 0.9921, 0.5075], ["N", 0.1666, 0.1727, 0.5066], ["N", 0.3347, 0.5, 0.5074], ["N", 0.5009, 0.8393, 0.5067], ["N", 0.5048, 0.3313, 0.5065], ["N", 0.6616, 0.6609, 0.5079], ["N", 0.8403, 0.9982, 0.5073], ["N", 0.6649, 0.164, 0.5078], ["N", 0.8333, 0.5049, 0.5076], ["N", 0.9988, 0.831, 0.5085], ["N", 0.9918, 0.3265, 0.5062], ["Ga", 0.1712, 0.6702, 0.4706], ["Ga", 0.3325, 0.9954, 0.4707], ["Ga", 0.1633, 0.1673, 0.4702], ["Ga", 0.3338, 0.5004, 0.4717], ["Ga", 0.4975, 0.8341, 0.4705], ["Ga", 0.5037, 0.3363, 0.4702], ["Ga", 0.6662, 0.6632, 0.4709], ["Ga", 0.837, 0.0025, 0.4706], ["Ga", 0.6664, 0.1661, 0.472], ["Ga", 0.83, 0.5008, 0.4707], ["Ga", 0.9998, 0.8329, 0.4724], ["Ga", 0.9989, 0.3295, 0.47], ["N", 0.0, 0.5, 0.4592], ["N", 0.1667, 0.8333, 0.4592], ["N", 0.0, 0.0, 0.4592], ["N", 0.1667, 0.3333, 0.4592], ["N", 0.3333, 0.6667, 0.4592], ["N", 0.3333, 0.1667, 0.4592], ["N", 0.5, 0.5, 0.4592], ["N", 0.6667, 0.8333, 0.4592], ["N", 0.5, 0.0, 0.4592], ["N", 0.6667, 0.3333, 0.4592], ["N", 0.8333, 0.6667, 0.4592], ["N", 0.8333, 0.1667, 0.4592], ["Ga", 0.0, 0.5, 0.423], ["Ga", 0.1667, 0.8333, 0.423], ["Ga", 0.0, 0.0, 0.423], ["Ga", 0.1667, 0.3333, 0.423], ["Ga", 0.3333, 0.6667, 0.423], ["Ga", 0.3333, 0.1667, 0.423], ["Ga", 0.5, 0.5, 0.423], ["Ga", 0.6667, 0.8333, 0.423], ["Ga", 0.5, 0.0, 0.423], ["Ga", 0.6667, 0.3333, 0.423], ["Ga", 0.8333, 0.6667, 0.423], ["Ga", 0.8333, 0.1667, 0.423], ["N", 0.1667, 0.6667, 0.4111], ["N", 0.3333, 1.0, 0.4111], ["N", 0.1667, 0.1667, 0.4111], ["N", 0.3333, 0.5, 0.4111], ["N", 0.5, 0.8333, 0.4111], ["N", 0.5, 0.3333, 0.4111], ["N", 0.6667, 0.6667, 0.4111], ["N", 0.8333, 1.0, 0.4111], ["N", 0.6667, 0.1667, 0.4111], ["N", 0.8333, 0.5, 0.4111], ["N", 0.0, 0.8333, 0.4111], ["N", 1.0, 0.3333, 0.4111], ["Ga", 0.1667, 0.6667, 0.3749], ["Ga", 0.3333, 1.0, 0.3749], ["Ga", 0.1667, 0.1667, 0.3749], ["Ga", 0.3333, 0.5, 0.3749], ["Ga", 0.5, 0.8333, 0.3749], ["Ga", 0.5, 0.3333, 0.3749], ["Ga", 0.6667, 0.6667, 0.3749], ["Ga", 0.8333, 1.0, 0.3749], ["Ga", 0.6667, 0.1667, 0.3749], ["Ga", 0.8333, 0.5, 0.3749], ["Ga", 0.0, 0.8333, 0.3749], ["Ga", 1.0, 0.3333, 0.3749], ["N", 0.0, 0.5, 0.3631], ["N", 0.1667, 0.8333, 0.3631], ["N", 0.0, 0.0, 0.3631], ["N", 0.1667, 0.3333, 0.3631], ["N", 0.3333, 0.6667, 0.3631], ["N", 0.3333, 0.1667, 0.3631], ["N", 0.5, 0.5, 0.3631], ["N", 0.6667, 0.8333, 0.3631], ["N", 0.5, 0.0, 0.3631], ["N", 0.6667, 0.3333, 0.3631], ["N", 0.8333, 0.6667, 0.3631], ["N", 0.8333, 0.1667, 0.3631], ["Ga", 0.0, 0.5, 0.3269], ["Ga", 0.1667, 0.8333, 0.3269], ["Ga", 0.0, 0.0, 0.3269], ["Ga", 0.1667, 0.3333, 0.3269], ["Ga", 0.3333, 0.6667, 0.3269], ["Ga", 0.3333, 0.1667, 0.3269], ["Ga", 0.5, 0.5, 0.3269], ["Ga", 0.6667, 0.8333, 0.3269], ["Ga", 0.5, 0.0, 0.3269], ["Ga", 0.6667, 0.3333, 0.3269], ["Ga", 0.8333, 0.6667, 0.3269], ["Ga", 0.8333, 0.1667, 0.3269], ["N", 0.1667, 0.6667, 0.315], ["N", 0.3333, 1.0, 0.315], ["N", 0.1667, 0.1667, 0.315], ["N", 0.3333, 0.5, 0.315], ["N", 0.5, 0.8333, 0.315], ["N", 0.5, 0.3333, 0.315], ["N", 0.6667, 0.6667, 0.315], ["N", 0.8333, 1.0, 0.315], ["N", 0.6667, 0.1667, 0.315], ["N", 0.8333, 0.5, 0.315], ["N", 0.0, 0.8333, 0.315], ["N", 1.0, 0.3333, 0.315], ["H", 0.3333, 1.0, 0.2962], ["H", 0.1667, 0.1667, 0.2962], ["H", 0.3333, 0.5, 0.2962], ["H", 0.5, 0.8333, 0.2962], ["H", 0.6667, 0.6667, 0.2962], ["H", 0.6667, 0.1667, 0.2962], ["H", 0.8333, 0.5, 0.2962], ["H", 0.0, 0.8333, 0.2962], ["H", 1.0, 0.3333, 0.2962], ["Ga", 0.0067, 0.499, 0.9986], ["Ga", 0.1657, 0.8337, 0.9969], ["Ga", 0.9943, 0.0166, 0.0017], ["Ga", 0.1658, 0.3342, 0.0096], ["Ga", 0.3383, 0.6716, 0.9971], ["Ga", 0.3236, 0.1608, 0.9991], ["Ga", 0.4949, 0.4878, 0.998], ["Ga", 0.6598, 0.8276, 0.0083], ["Ga", 0.5084, 0.011, 0.998], ["Ga", 0.6799, 0.3404, 0.9978], ["Ga", 0.836, 0.6808, 0.9981], ["Ga", 0.8482, 0.1618, 0.0013], ["N", 0.1712, 0.669, 0.0104], ["N", 0.3346, 0.9991, 0.0105], ["N", 0.1662, 0.168, 0.0143], ["N", 0.3357, 0.5029, 0.0114], ["N", 0.4975, 0.8377, 0.0117], ["N", 0.5012, 0.3261, 0.0105], ["N", 0.6593, 0.6587, 0.0117], ["N", 0.8239, 0.991, 0.0156], ["N", 0.6808, 0.1724, 0.0106], ["N", 0.8424, 0.5129, 0.0102], ["N", 0.0038, 0.8472, 0.0104], ["N", 0.9991, 0.3339, 0.0141], ["Ga", 0.1671, 0.6673, 0.0468], ["Ga", 0.333, 0.9991, 0.0469], ["Ga", 0.1674, 0.1645, 0.0499], ["Ga", 0.3373, 0.5041, 0.0485], ["Ga", 0.4969, 0.8344, 0.0485], ["Ga", 0.5004, 0.3315, 0.047], ["Ga", 0.6665, 0.6631, 0.0486], ["Ga", 0.8338, 0.0005, 0.0506], ["Ga", 0.6679, 0.1676, 0.0472], ["Ga", 0.8346, 0.5016, 0.0469], ["Ga", 0.0013, 0.8346, 0.0471], ["Ga", 0.9973, 0.3341, 0.0498], ["N", 0.0, 0.5, 0.0599], ["N", 0.1667, 0.8333, 0.0599], ["N", 0.0, 0.0, 0.0599], ["N", 0.1667, 0.3333, 0.0599], ["N", 0.3333, 0.6667, 0.0599], ["N", 0.3333, 0.1667, 0.0599], ["N", 0.5, 0.5, 0.0599], ["N", 0.6667, 0.8333, 0.0599], ["N", 0.5, 0.0, 0.0599], ["N", 0.6667, 0.3333, 0.0599], ["N", 0.8333, 0.6667, 0.0599], ["N", 0.8333, 0.1667, 0.0599], ["Ga", 0.0, 0.5, 0.0961], ["Ga", 0.1667, 0.8333, 0.0961], ["Ga", 0.0, 0.0, 0.0961], ["Ga", 0.1667, 0.3333, 0.0961], ["Ga", 0.3333, 0.6667, 0.0961], ["Ga", 0.3333, 0.1667, 0.0961], ["Ga", 0.5, 0.5, 0.0961], ["Ga", 0.6667, 0.8333, 0.0961], ["Ga", 0.5, 0.0, 0.0961], ["Ga", 0.6667, 0.3333, 0.0961], ["Ga", 0.8333, 0.6667, 0.0961], ["Ga", 0.8333, 0.1667, 0.0961], ["N", 0.1667, 0.6667, 0.1079], ["N", 0.3333, 1.0, 0.1079], ["N", 0.1667, 0.1667, 0.1079], ["N", 0.3333, 0.5, 0.1079], ["N", 0.5, 0.8333, 0.1079], ["N", 0.5, 0.3333, 0.1079], ["N", 0.6667, 0.6667, 0.1079], ["N", 0.8333, 1.0, 0.1079], ["N", 0.6667, 0.1667, 0.1079], ["N", 0.8333, 0.5, 0.1079], ["N", 0.0, 0.8333, 0.1079], ["N", 1.0, 0.3333, 0.1079], ["Ga", 0.1667, 0.6667, 0.1441], ["Ga", 0.3333, 1.0, 0.1441], ["Ga", 0.1667, 0.1667, 0.1441], ["Ga", 0.3333, 0.5, 0.1441], ["Ga", 0.5, 0.8333, 0.1441], ["Ga", 0.5, 0.3333, 0.1441], ["Ga", 0.6667, 0.6667, 0.1441], ["Ga", 0.8333, 1.0, 0.1441], ["Ga", 0.6667, 0.1667, 0.1441], ["Ga", 0.8333, 0.5, 0.1441], ["Ga", 0.0, 0.8333, 0.1441], ["Ga", 1.0, 0.3333, 0.1441], ["N", 0.0, 0.5, 0.156], ["N", 0.1667, 0.8333, 0.156], ["N", 0.0, 0.0, 0.156], ["N", 0.1667, 0.3333, 0.156], ["N", 0.3333, 0.6667, 0.156], ["N", 0.3333, 0.1667, 0.156], ["N", 0.5, 0.5, 0.156], ["N", 0.6667, 0.8333, 0.156], ["N", 0.5, 0.0, 0.156], ["N", 0.6667, 0.3333, 0.156], ["N", 0.8333, 0.6667, 0.156], ["N", 0.8333, 0.1667, 0.156], ["Ga", 0.0, 0.5, 0.1922], ["Ga", 0.1667, 0.8333, 0.1922], ["Ga", 0.0, 0.0, 0.1922], ["Ga", 0.1667, 0.3333, 0.1922], ["Ga", 0.3333, 0.6667, 0.1922], ["Ga", 0.3333, 0.1667, 0.1922], ["Ga", 0.5, 0.5, 0.1922], ["Ga", 0.6667, 0.8333, 0.1922], ["Ga", 0.5, 0.0, 0.1922], ["Ga", 0.6667, 0.3333, 0.1922], ["Ga", 0.8333, 0.6667, 0.1922], ["Ga", 0.8333, 0.1667, 0.1922], ["N", 0.1667, 0.6667, 0.204], ["N", 0.3333, 1.0, 0.204], ["N", 0.1667, 0.1667, 0.204], ["N", 0.3333, 0.5, 0.204], ["N", 0.5, 0.8333, 0.204], ["N", 0.5, 0.3333, 0.204], ["N", 0.6667, 0.6667, 0.204], ["N", 0.8333, 1.0, 0.204], ["N", 0.6667, 0.1667, 0.204], ["N", 0.8333, 0.5, 0.204], ["N", 0.0, 0.8333, 0.204], ["N", 1.0, 0.3333, 0.204], ["H", 0.3333, 1.0, 0.2229], ["H", 0.1667, 0.1667, 0.2229], ["H", 0.3333, 0.5, 0.2229], ["H", 0.5, 0.8333, 0.2229], ["H", 0.6667, 0.6667, 0.2229], ["H", 0.6667, 0.1667, 0.2229], ["H", 0.8333, 0.5, 0.2229], ["H", 0.0, 0.8333, 0.2229], ["H", 1.0, 0.3333, 0.2229], ["O", 0.8555, 0.9283, 0.6051], ["Ba", 0.4455, 0.5285, 0.879], ["O", 0.4698, 0.0096, 0.5544], ["Ba", 0.2871, 0.7548, 0.6902], ["O", 0.7709, 0.8506, 0.6695], ["Ba", 0.674, 0.5496, 0.6954], ["O", 0.3904, 0.9745, 0.8398], ["Sr", 0.9982, 0.8399, 0.5822], ["O", 0.537, 0.1181, 0.9061], ["O", 0.2305, 0.4286, 0.9051], ["O", 0.4482, 0.1601, 0.6705], ["O", 0.1948, 0.5953, 0.7259], ["Ba", 0.0103, 0.1754, 0.5855], ["O", 0.3958, 0.8088, 0.7832], ["O", 0.7766, 0.2083, 0.6728], ["O", 0.4332, 0.2268, 0.7327], ["Ba", 0.6661, 0.3844, 0.887], ["Ba", 0.3175, 0.8104, 0.587], ["O", 0.8822, 0.0564, 0.9088], ["O", 0.5057, 0.1954, 0.6055], ["O", 0.2593, 0.2625, 0.6018], ["Sr", 0.453, 0.0273, 0.76], ["O", 0.2611, 0.1425, 0.967], ["O", 0.7714, 0.4165, 0.7205], ["O", 0.1963, 0.9446, 0.7598], ["Sr", 0.6662, 0.2912, 0.6429], ["O", 0.6118, 0.2456, 0.7861], ["O", 0.1358, 0.537, 0.6657], ["Ba", 0.751, 0.1258, 0.8723], ["O", 0.169, 0.5508, 0.6003], ["O", 0.0644, 0.2231, 0.7266], ["O", 0.8165, 0.1232, 0.5535], ["O", 0.6979, 0.3463, 0.5539], ["Sr", 0.6131, 0.6636, 0.6443], ["Ba", 0.9753, 0.8165, 0.6553], ["Sr", 0.6658, 0.1622, 0.5801], ["O", 0.949, 0.1191, 0.9757], ["O", 0.8253, 0.7276, 0.9658], ["Ba", 0.9899, 0.4749, 0.5674], ["O", 0.79, 0.9749, 0.7788], ["Ba", 0.3535, 0.8574, 0.9384], ["Ba", 0.2491, 0.4039, 0.6465], ["O", 0.5435, 0.6352, 0.6033], ["Sr", 0.3013, 0.45, 0.7193], ["O", 0.1108, 0.8356, 0.6945], ["Sr", 0.6147, 0.6824, 0.9465], ["Ba", 0.7899, 0.1858, 0.9389], ["O", 0.3805, 0.277, 0.8683], ["Ba", 0.001, 0.7242, 0.7398], ["Ba", 0.0844, 0.4876, 0.8757], ["Ba", 0.2367, 0.1041, 0.6988], ["Sr", 0.6014, 0.1769, 0.704], ["O", 0.4756, 0.4675, 0.9645], ["Ba", 0.9132, 0.5712, 0.9429], ["Sr", 0.3378, 0.0422, 0.8788], ["O", 0.7442, 0.7239, 0.7307], ["O", 0.716, 0.3214, 0.8471], ["Ba", 0.8593, 0.1921, 0.7574], ["O", 0.4377, 0.5178, 0.679], ["O", 0.8768, 0.3962, 0.9069], ["O", 0.0244, 0.4577, 0.9665], ["O", 0.1364, 0.3647, 0.5517], ["Ba", 0.6111, 0.4277, 0.7566], ["O", 0.6711, 0.6284, 0.9071], ["O", 0.1086, 0.1438, 0.6601], ["O", 0.0142, 0.618, 0.784], ["O", 0.7394, 0.9165, 0.8499], ["Ba", 0.2892, 0.0939, 0.6322], ["O", 0.2192, 0.127, 0.8094], ["Ba", 0.489, 0.8242, 0.8278], ["Sr", 0.4776, 0.2056, 0.8253], ["O", 0.0657, 0.0296, 0.5537], ["Ba", 0.8604, 0.3932, 0.8079], ["Ba", 0.9718, 0.3915, 0.7], ["O", 0.1246, 0.8176, 0.6175], ["Ba", 0.2174, 0.4128, 0.9505], ["O", 0.8078, 0.6787, 0.556], ["Ba", 0.9294, 0.0434, 0.8165], ["Ba", 0.8149, 0.9557, 0.7108], ["Ba", 0.1832, 0.8601, 0.8033], ["Ba", 0.2127, 0.1792, 0.7635], ["O", 0.3975, 0.6946, 0.5533], ["O", 0.3176, 0.5916, 0.8477], ["O", 0.3996, 0.5052, 0.7603], ["Ba", 0.4825, 0.2498, 0.9433], ["O", 0.1459, 0.8123, 0.9632], ["Sr", 0.1236, 0.1915, 0.8879], ["Sr", 0.0179, 0.5548, 0.6304], ["Sr", 0.2102, 0.5764, 0.7701], ["Sr", 0.5868, 0.7856, 0.759], ["Ba", 0.6713, 0.8125, 0.5716], ["Ba", 0.8487, 0.8461, 0.8846], ["O", 0.708, 0.3571, 0.9644], ["O", 0.0365, 0.3126, 0.7923], ["Ba", 0.0397, 0.9662, 0.9445], ["O", 0.135, 0.7734, 0.5548], ["O", 0.7663, 0.556, 0.6462], ["Ba", 0.6526, 0.4783, 0.5889], ["O", 0.4753, 0.4406, 0.5533], ["O", 0.8461, 0.3395, 0.6076], ["O", 0.6088, 0.9919, 0.7308], ["O", 0.3805, 0.6789, 0.9638], ["Ba", 0.8665, 0.0788, 0.6459], ["Sr", 0.33, 0.4927, 0.5804], ["Ba", 0.3517, 0.1791, 0.567], ["O", 0.1208, 0.9701, 0.9], ["O", 0.0223, 0.2593, 0.8544], ["O", 0.5291, 0.0317, 0.9646], ["Ba", 0.2301, 0.364, 0.8225]]}, "structure_after_r2scan": {"lattice_angstrom": [[9.567, 5.524, 0.0], [-9.567, 5.524, 0.0], [0.0, 0.0, 54.056]], "sites_fractional": [["Ga", 0.0006, 0.4997, 0.5102], ["Ga", 0.16, 0.824, 0.5224], ["Ga", 0.0112, 0.0036, 0.5216], ["Ga", 0.1647, 0.3401, 0.5202], ["Ga", 0.3415, 0.6668, 0.5218], ["Ga", 0.3311, 0.1651, 0.5104], ["Ga", 0.4932, 0.4905, 0.5215], ["Ga", 0.6666, 0.8332, 0.5112], ["Ga", 0.4977, 0.0012, 0.5217], ["Ga", 0.6691, 0.3313, 0.5209], ["Ga", 0.831, 0.6702, 0.5226], ["Ga", 0.8286, 0.1596, 0.5209], ["N", 0.173, 0.6662, 0.5073], ["N", 0.3259, 0.9928, 0.5076], ["N", 0.1668, 0.1735, 0.5065], ["N", 0.3349, 0.5004, 0.5073], ["N", 0.5007, 0.8379, 0.5069], ["N", 0.5035, 0.3311, 0.5066], ["N", 0.6614, 0.6607, 0.5078], ["N", 0.8403, 0.9984, 0.5074], ["N", 0.6651, 0.1641, 0.5076], ["N", 0.8329, 0.5046, 0.5077], ["N", 0.999, 0.8316, 0.5084], ["N", 0.9923, 0.3271, 0.5061], ["Ga", 0.1709, 0.6699, 0.471], ["Ga", 0.3324, 0.996, 0.4711], ["Ga", 0.1639, 0.1676, 0.4705], ["Ga", 0.3339, 0.5004, 0.4719], ["Ga", 0.4977, 0.8341, 0.4708], ["Ga", 0.503, 0.3357, 0.4706], ["Ga", 0.666, 0.6632, 0.4712], ["Ga", 0.8369, 0.0023, 0.471], ["Ga", 0.6663, 0.1662, 0.4721], ["Ga", 0.8303, 0.5009, 0.471], ["Ga", 0.9998, 0.833, 0.4725], ["Ga", 0.9989, 0.3299, 0.4704], ["N", 0.0, 0.5, 0.4592], ["N", 0.1667, 0.8333, 0.4592], ["N", 0.0, 0.0, 0.4592], ["N", 0.1667, 0.3333, 0.4592], ["N", 0.3333, 0.6667, 0.4592], ["N", 0.3333, 0.1667, 0.4592], ["N", 0.5, 0.5, 0.4592], ["N", 0.6667, 0.8333, 0.4592], ["N", 0.5, 0.0, 0.4592], ["N", 0.6667, 0.3333, 0.4592], ["N", 0.8333, 0.6667, 0.4592], ["N", 0.8333, 0.1667, 0.4592], ["Ga", 0.0, 0.5, 0.423], ["Ga", 0.1667, 0.8333, 0.423], ["Ga", 0.0, 0.0, 0.423], ["Ga", 0.1667, 0.3333, 0.423], ["Ga", 0.3333, 0.6667, 0.423], ["Ga", 0.3333, 0.1667, 0.423], ["Ga", 0.5, 0.5, 0.423], ["Ga", 0.6667, 0.8333, 0.423], ["Ga", 0.5, 0.0, 0.423], ["Ga", 0.6667, 0.3333, 0.423], ["Ga", 0.8333, 0.6667, 0.423], ["Ga", 0.8333, 0.1667, 0.423], ["N", 0.1667, 0.6667, 0.4111], ["N", 0.3333, 1.0, 0.4111], ["N", 0.1667, 0.1667, 0.4111], ["N", 0.3333, 0.5, 0.4111], ["N", 0.5, 0.8333, 0.4111], ["N", 0.5, 0.3333, 0.4111], ["N", 0.6667, 0.6667, 0.4111], ["N", 0.8333, 1.0, 0.4111], ["N", 0.6667, 0.1667, 0.4111], ["N", 0.8333, 0.5, 0.4111], ["N", 0.0, 0.8333, 0.4111], ["N", 1.0, 0.3333, 0.4111], ["Ga", 0.1667, 0.6667, 0.3749], ["Ga", 0.3333, 1.0, 0.3749], ["Ga", 0.1667, 0.1667, 0.3749], ["Ga", 0.3333, 0.5, 0.3749], ["Ga", 0.5, 0.8333, 0.3749], ["Ga", 0.5, 0.3333, 0.3749], ["Ga", 0.6667, 0.6667, 0.3749], ["Ga", 0.8333, 1.0, 0.3749], ["Ga", 0.6667, 0.1667, 0.3749], ["Ga", 0.8333, 0.5, 0.3749], ["Ga", 0.0, 0.8333, 0.3749], ["Ga", 1.0, 0.3333, 0.3749], ["N", 0.0, 0.5, 0.3631], ["N", 0.1667, 0.8333, 0.3631], ["N", 0.0, 0.0, 0.3631], ["N", 0.1667, 0.3333, 0.3631], ["N", 0.3333, 0.6667, 0.3631], ["N", 0.3333, 0.1667, 0.3631], ["N", 0.5, 0.5, 0.3631], ["N", 0.6667, 0.8333, 0.3631], ["N", 0.5, 0.0, 0.3631], ["N", 0.6667, 0.3333, 0.3631], ["N", 0.8333, 0.6667, 0.3631], ["N", 0.8333, 0.1667, 0.3631], ["Ga", 0.0, 0.5, 0.3269], ["Ga", 0.1667, 0.8333, 0.3269], ["Ga", 0.0, 0.0, 0.3269], ["Ga", 0.1667, 0.3333, 0.3269], ["Ga", 0.3333, 0.6667, 0.3269], ["Ga", 0.3333, 0.1667, 0.3269], ["Ga", 0.5, 0.5, 0.3269], ["Ga", 0.6667, 0.8333, 0.3269], ["Ga", 0.5, 0.0, 0.3269], ["Ga", 0.6667, 0.3333, 0.3269], ["Ga", 0.8333, 0.6667, 0.3269], ["Ga", 0.8333, 0.1667, 0.3269], ["N", 0.1667, 0.6667, 0.315], ["N", 0.3333, 1.0, 0.315], ["N", 0.1667, 0.1667, 0.315], ["N", 0.3333, 0.5, 0.315], ["N", 0.5, 0.8333, 0.315], ["N", 0.5, 0.3333, 0.315], ["N", 0.6667, 0.6667, 0.315], ["N", 0.8333, 1.0, 0.315], ["N", 0.6667, 0.1667, 0.315], ["N", 0.8333, 0.5, 0.315], ["N", 0.0, 0.8333, 0.315], ["N", 1.0, 0.3333, 0.315], ["H", 0.3333, 1.0, 0.2962], ["H", 0.1667, 0.1667, 0.2962], ["H", 0.3333, 0.5, 0.2962], ["H", 0.5, 0.8333, 0.2962], ["H", 0.6667, 0.6667, 0.2962], ["H", 0.6667, 0.1667, 0.2962], ["H", 0.8333, 0.5, 0.2962], ["H", 0.0, 0.8333, 0.2962], ["H", 1.0, 0.3333, 0.2962], ["Ga", 0.0067, 0.4994, 0.9984], ["Ga", 0.1652, 0.833, 0.997], ["Ga", 0.9945, 0.0162, 0.0014], ["Ga", 0.1639, 0.3325, 0.0084], ["Ga", 0.3375, 0.6701, 0.997], ["Ga", 0.3236, 0.1602, 0.9988], ["Ga", 0.4941, 0.4868, 0.9981], ["Ga", 0.6601, 0.8272, 0.0077], ["Ga", 0.5073, 0.0092, 0.9981], ["Ga", 0.6788, 0.3391, 0.9976], ["Ga", 0.8352, 0.6796, 0.9979], ["Ga", 0.8479, 0.1624, 0.001], ["N", 0.1712, 0.6687, 0.0107], ["N", 0.334, 0.9987, 0.0107], ["N", 0.1663, 0.1677, 0.0142], ["N", 0.3345, 0.5013, 0.0115], ["N", 0.4975, 0.8363, 0.0117], ["N", 0.501, 0.3252, 0.0106], ["N", 0.6591, 0.6582, 0.0118], ["N", 0.824, 0.9912, 0.0153], ["N", 0.6801, 0.1716, 0.0106], ["N", 0.8419, 0.5121, 0.0102], ["N", 0.0029, 0.8464, 0.0104], ["N", 0.9986, 0.3339, 0.0142], ["Ga", 0.1672, 0.6673, 0.0467], ["Ga", 0.3328, 0.9991, 0.0468], ["Ga", 0.1676, 0.165, 0.0496], ["Ga", 0.3364, 0.5034, 0.0481], ["Ga", 0.4968, 0.8343, 0.0482], ["Ga", 0.5003, 0.3312, 0.0468], ["Ga", 0.6663, 0.663, 0.0484], ["Ga", 0.8336, 0.0004, 0.0503], ["Ga", 0.6681, 0.1677, 0.047], ["Ga", 0.8346, 0.5017, 0.0466], ["Ga", 0.0011, 0.8347, 0.0469], ["Ga", 0.9978, 0.3342, 0.0495], ["N", 0.0, 0.5, 0.0599], ["N", 0.1667, 0.8333, 0.0599], ["N", 0.0, 0.0, 0.0599], ["N", 0.1667, 0.3333, 0.0599], ["N", 0.3333, 0.6667, 0.0599], ["N", 0.3333, 0.1667, 0.0599], ["N", 0.5, 0.5, 0.0599], ["N", 0.6667, 0.8333, 0.0599], ["N", 0.5, 0.0, 0.0599], ["N", 0.6667, 0.3333, 0.0599], ["N", 0.8333, 0.6667, 0.0599], ["N", 0.8333, 0.1667, 0.0599], ["Ga", 0.0, 0.5, 0.0961], ["Ga", 0.1667, 0.8333, 0.0961], ["Ga", 0.0, 0.0, 0.0961], ["Ga", 0.1667, 0.3333, 0.0961], ["Ga", 0.3333, 0.6667, 0.0961], ["Ga", 0.3333, 0.1667, 0.0961], ["Ga", 0.5, 0.5, 0.0961], ["Ga", 0.6667, 0.8333, 0.0961], ["Ga", 0.5, 0.0, 0.0961], ["Ga", 0.6667, 0.3333, 0.0961], ["Ga", 0.8333, 0.6667, 0.0961], ["Ga", 0.8333, 0.1667, 0.0961], ["N", 0.1667, 0.6667, 0.1079], ["N", 0.3333, 1.0, 0.1079], ["N", 0.1667, 0.1667, 0.1079], ["N", 0.3333, 0.5, 0.1079], ["N", 0.5, 0.8333, 0.1079], ["N", 0.5, 0.3333, 0.1079], ["N", 0.6667, 0.6667, 0.1079], ["N", 0.8333, 1.0, 0.1079], ["N", 0.6667, 0.1667, 0.1079], ["N", 0.8333, 0.5, 0.1079], ["N", 0.0, 0.8333, 0.1079], ["N", 1.0, 0.3333, 0.1079], ["Ga", 0.1667, 0.6667, 0.1441], ["Ga", 0.3333, 1.0, 0.1441], ["Ga", 0.1667, 0.1667, 0.1441], ["Ga", 0.3333, 0.5, 0.1441], ["Ga", 0.5, 0.8333, 0.1441], ["Ga", 0.5, 0.3333, 0.1441], ["Ga", 0.6667, 0.6667, 0.1441], ["Ga", 0.8333, 1.0, 0.1441], ["Ga", 0.6667, 0.1667, 0.1441], ["Ga", 0.8333, 0.5, 0.1441], ["Ga", 0.0, 0.8333, 0.1441], ["Ga", 1.0, 0.3333, 0.1441], ["N", 0.0, 0.5, 0.156], ["N", 0.1667, 0.8333, 0.156], ["N", 0.0, 0.0, 0.156], ["N", 0.1667, 0.3333, 0.156], ["N", 0.3333, 0.6667, 0.156], ["N", 0.3333, 0.1667, 0.156], ["N", 0.5, 0.5, 0.156], ["N", 0.6667, 0.8333, 0.156], ["N", 0.5, 0.0, 0.156], ["N", 0.6667, 0.3333, 0.156], ["N", 0.8333, 0.6667, 0.156], ["N", 0.8333, 0.1667, 0.156], ["Ga", 0.0, 0.5, 0.1922], ["Ga", 0.1667, 0.8333, 0.1922], ["Ga", 0.0, 0.0, 0.1922], ["Ga", 0.1667, 0.3333, 0.1922], ["Ga", 0.3333, 0.6667, 0.1922], ["Ga", 0.3333, 0.1667, 0.1922], ["Ga", 0.5, 0.5, 0.1922], ["Ga", 0.6667, 0.8333, 0.1922], ["Ga", 0.5, 0.0, 0.1922], ["Ga", 0.6667, 0.3333, 0.1922], ["Ga", 0.8333, 0.6667, 0.1922], ["Ga", 0.8333, 0.1667, 0.1922], ["N", 0.1667, 0.6667, 0.204], ["N", 0.3333, 1.0, 0.204], ["N", 0.1667, 0.1667, 0.204], ["N", 0.3333, 0.5, 0.204], ["N", 0.5, 0.8333, 0.204], ["N", 0.5, 0.3333, 0.204], ["N", 0.6667, 0.6667, 0.204], ["N", 0.8333, 1.0, 0.204], ["N", 0.6667, 0.1667, 0.204], ["N", 0.8333, 0.5, 0.204], ["N", 0.0, 0.8333, 0.204], ["N", 1.0, 0.3333, 0.204], ["H", 0.3333, 1.0, 0.2229], ["H", 0.1667, 0.1667, 0.2229], ["H", 0.3333, 0.5, 0.2229], ["H", 0.5, 0.8333, 0.2229], ["H", 0.6667, 0.6667, 0.2229], ["H", 0.6667, 0.1667, 0.2229], ["H", 0.8333, 0.5, 0.2229], ["H", 0.0, 0.8333, 0.2229], ["H", 1.0, 0.3333, 0.2229], ["O", 0.8528, 0.9372, 0.603], ["Ba", 0.4417, 0.5104, 0.8779], ["O", 0.4732, 0.0065, 0.5543], ["Ba", 0.2608, 0.7239, 0.6915], ["O", 0.7463, 0.8308, 0.6696], ["Ba", 0.643, 0.5128, 0.6956], ["O", 0.3733, 0.9485, 0.8401], ["Sr", 0.9951, 0.8441, 0.5819], ["O", 0.5359, 0.1024, 0.9073], ["O", 0.2273, 0.409, 0.9052], ["O", 0.4311, 0.1584, 0.6705], ["O", 0.1638, 0.5631, 0.7267], ["Ba", 0.0154, 0.1791, 0.5853], ["O", 0.3654, 0.7808, 0.7834], ["O", 0.7498, 0.1894, 0.6708], ["O", 0.4081, 0.2004, 0.733], ["Ba", 0.6587, 0.3635, 0.8863], ["Ba", 0.3143, 0.8114, 0.5878], ["O", 0.8777, 0.0333, 0.91], ["O", 0.4849, 0.153, 0.606], ["O", 0.2627, 0.2609, 0.6029], ["Sr", 0.4281, 0.0015, 0.7597], ["O", 0.2627, 0.143, 0.9668], ["O", 0.7452, 0.3838, 0.7206], ["O", 0.1707, 0.9174, 0.7601], ["Sr", 0.6454, 0.2807, 0.6425], ["O", 0.5896, 0.2154, 0.786], ["O", 0.1095, 0.511, 0.6664], ["Ba", 0.7466, 0.1041, 0.8716], ["O", 0.162, 0.5434, 0.6012], ["O", 0.0392, 0.1908, 0.7266], ["O", 0.8192, 0.1271, 0.5534], ["O", 0.688, 0.3432, 0.5539], ["Sr", 0.5798, 0.6418, 0.6462], ["Ba", 0.9502, 0.7965, 0.6561], ["Sr", 0.6676, 0.1642, 0.5802], ["O", 0.9538, 0.1237, 0.9758], ["O", 0.8227, 0.7256, 0.9658], ["Ba", 0.9911, 0.4826, 0.5677], ["O", 0.7471, 0.9406, 0.7815], ["Ba", 0.3518, 0.8558, 0.9383], ["Ba", 0.2219, 0.3768, 0.6481], ["O", 0.5437, 0.6419, 0.6035], ["Sr", 0.2755, 0.4224, 0.7207], ["O", 0.0893, 0.8122, 0.6945], ["Sr", 0.6113, 0.674, 0.9455], ["Ba", 0.7837, 0.1764, 0.9377], ["O", 0.3746, 0.2559, 0.8698], ["Ba", 0.978, 0.6954, 0.7401], ["Ba", 0.0797, 0.4688, 0.8754], ["Ba", 0.2119, 0.0819, 0.6995], ["Sr", 0.5765, 0.1504, 0.7033], ["O", 0.4725, 0.4629, 0.9649], ["Ba", 0.9099, 0.5658, 0.9419], ["Sr", 0.3346, 0.0226, 0.8792], ["O", 0.7156, 0.6882, 0.7317], ["O", 0.6949, 0.2892, 0.847], ["Ba", 0.8245, 0.1559, 0.7581], ["O", 0.4075, 0.4968, 0.6803], ["O", 0.8734, 0.3844, 0.9074], ["O", 0.0247, 0.4584, 0.9666], ["O", 0.1376, 0.3682, 0.5517], ["Ba", 0.5894, 0.401, 0.7566], ["O", 0.6644, 0.6035, 0.9077], ["O", 0.0828, 0.1151, 0.6597], ["O", 0.9909, 0.5927, 0.785], ["O", 0.7273, 0.8887, 0.8514], ["Ba", 0.2718, 0.0767, 0.6333], ["O", 0.2019, 0.107, 0.8103], ["Ba", 0.4763, 0.8046, 0.8265], ["Sr", 0.4556, 0.178, 0.825], ["O", 0.072, 0.035, 0.5534], ["Ba", 0.8366, 0.3654, 0.8076], ["Ba", 0.945, 0.3588, 0.7004], ["O", 0.1053, 0.8027, 0.6173], ["Ba", 0.2123, 0.404, 0.9503], ["O", 0.8069, 0.6822, 0.5556], ["Ba", 0.9093, 0.0163, 0.816], ["Ba", 0.7888, 0.9214, 0.712], ["Ba", 0.1635, 0.834, 0.8034], ["Ba", 0.1894, 0.1537, 0.7638], ["O", 0.3884, 0.6915, 0.5538], ["O", 0.3059, 0.5671, 0.848], ["O", 0.3717, 0.4778, 0.7619], ["Ba", 0.4809, 0.2486, 0.9423], ["O", 0.1441, 0.8096, 0.9636], ["Sr", 0.1225, 0.1729, 0.8871], ["Sr", 0.0088, 0.5507, 0.6308], ["Sr", 0.1812, 0.5461, 0.7708], ["Sr", 0.5543, 0.7517, 0.7595], ["Ba", 0.6641, 0.815, 0.5715], ["Ba", 0.8434, 0.825, 0.8849], ["O", 0.7046, 0.3534, 0.9643], ["O", 0.0096, 0.2793, 0.7924], ["Ba", 0.0359, 0.9617, 0.944], ["O", 0.1336, 0.7757, 0.5548], ["O", 0.7336, 0.5402, 0.6477], ["Ba", 0.6613, 0.4881, 0.5893], ["O", 0.4745, 0.4431, 0.5536], ["O", 0.8278, 0.3692, 0.6051], ["O", 0.5863, 0.9644, 0.7307], ["O", 0.3798, 0.676, 0.964], ["Ba", 0.8406, 0.0533, 0.6461], ["Sr", 0.3295, 0.4923, 0.5816], ["Ba", 0.3591, 0.1797, 0.5685], ["O", 0.1153, 0.9466, 0.9007], ["O", 0.0117, 0.2372, 0.8555], ["O", 0.527, 0.0274, 0.9649], ["Ba", 0.2115, 0.3417, 0.8212]]}, "definitions": "The barrier for holes is the channel's valence edge less the insulator's, and that for electrons is the insulator's conduction edge less the channel's. By our own rule, the glass's valence edge passes over one filled level for every 20 anions, which in oxides usually puts it 0.2 to 0.7 eV under the highest, and with nitrogen can put it further. Its conduction edge passes over up to as many empty levels that are spread over fewer than ten atoms.", "run_times": ["r²SCAN and HSE06 on the channel's crystal (4 atoms): 11 s on 16 vCPUs (Intel Xeon).", "melt, quench and vibrations of the glass with PET-MAD, 6 runs (92 atoms): 1,122 to 1,205 s each on 4 vCPUs (AMD EPYC, Intel Xeon).", "r²SCAN relaxation of the glass in the DFT code, 6 runs (92 atoms): 292 to 1,151 s each on 16 vCPUs (AMD EPYC, Intel Xeon).", "levels of the glass in the DFT code, once with HSE06 and twice with dielectric-dependent PBE0, 6 runs (92 atoms): 361 to 1,125 s each on 16 vCPUs (AMD EPYC, Intel Xeon).", "melt and quench of the insulator on the channel with PET-MAD, 10 runs (277 atoms): 1,008 to 3,112 s each on 16 vCPUs (AMD EPYC).", "r²SCAN relaxation of the stack in the DFT code, 10 runs (367 atoms): 576 to 1,759 s each on 16 vCPUs (AMD EPYC, Intel Xeon)."]}